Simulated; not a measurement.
{"material": "amorphous SiO₂/largely crystalline HfO₂ with an oxide layer of 75% Sc and 25% Ba", "family": "dipole layers between amorphous silica and largely crystalline hafnia", "design": {"dopant": "Ba", "codopant": "Sc", "share": 75}, "added_cations_1e14_per_cm2": {"Ba": 1.81, "Sc": 5.44}, "method": "Learned potentials made this structure. NEP89 quenched the two films, and PET-MAD relaxed them, and then, with every mass set to 25 u, melted the middle of the stack at 5000 K, held it at 3200 K for 4.5 ps, cooled it to 1400 K in 9 ps and then to 100 K, and relaxed it. r²SCAN at 500 eV (PAW, Γ point, dipole correction) then relaxed it for up to 12 steps, towards 0.12 eV/Å. Atoms tagged 0 stayed where the potentials put them, and those tagged 2 moved as one body. The undoped stacks' and crystalline oxides' values were calculated beforehand in the DFT code, with the same PAW files. A threshold shift is the vacuum step of a blank, which is the same stack with a layer of HfO₂, less this stack's.", "check_against_measurements": "This method missed its check: for six elements, differences between mean shifts were 0.32 V off, where 0.25 was allowed and predicting no change gives 0.44. That supports a large change's direction, and not its size. The other quantities are unchecked. No measured shift was compared for Ba. Measured with Sc alone, in other stacks: −0.05 V for a whole film of its oxide, with fixed charge taken out (Adachi et al., ECS Transactions 11(4), 157, 2007).", "limits": "There is no silicon channel, gate metal or fixed charge, and the layer was put at the interface by hand. The potentials have no explicit long-range electrostatics. PET-MAD's energies favour large dipoles more than r²SCAN's do, so it probably exaggerates differences between layers. The slab's free faces can set its gap. The melt's height is fixed by an assumed volume for each oxide, which the added thickness mostly repeats.", "note": "This is one small glass. Its step scatters from glass to glass by 0.6 to 1.2 V, depending on the layer, so only the mean of many is a prediction. A state's shares are as the DFT code divides it among the atoms, and another division would give other shares.", "zero_of_the_shifts": "The blank only adds HfO₂ to HfO₂, which should shift nothing, yet its vacuum step lies 0.26 ± 0.05 V from that of the stack with no layer, for an unknown cause. So the zero of these shifts is unsure by about that much, and those from the blank were mostly more negative than the measured ones.", "threshold_shift_of_all_cells_V": {"mean": -0.555, "standard_error": 0.081, "cells": 128, "mean_from_the_stack_with_no_layer": -0.291}, "r2SCAN": {"vacuum_step_hafnia_less_silica_eV": -0.961, "slab_gap_eV": 4.247, "highest_filled_state_shares": {"O": 0.94, "Si": 0.0, "Hf": 0.03, "Sc": 0.02, "Ba": 0.0}, "lowest_empty_state_shares": {"O": 0.34, "Si": 0.0, "Hf": 0.28, "Sc": 0.37, "Ba": 0.0}, "threshold_shift_V": -0.657, "largest_force_left_eV_per_angstrom": 0.105, "dopants": {"Ba": {"effective_coordination_number": 5.97, "oxygen_bond_angstrom": 2.745, "share_of_its_oxygens_on_Si": 0.42, "share_of_its_oxygens_on_Hf": 0.67}, "Sc": {"effective_coordination_number": 4.56, "oxygen_bond_angstrom": 2.067, "share_of_its_oxygens_on_Si": 0.17, "share_of_its_oxygens_on_Hf": 0.78}}, "Si_O_Si_bridges": 45, "oxygens_on_one_Si": 6, "O_O_bonds": 0}, "structure_from_the_learned_potentials": {"cell_angstrom": [10.5, 10.5, 29.0], "elements": "O O O O Si O Si O O O O O Si O O Si Si Si O Si Si O O O Si O Si O O Si O O O Si O O O O O Si Si O O Si O O O O O Si Si O O O O O O Si Si O Si O O O Si Si O O Si O O Si O O Hf Hf O O O O O O O O O Hf Hf O Hf O Hf Hf Hf Hf O O Hf O Hf O O O O O O O O Hf Hf O Hf Hf Hf O O O Hf O O O O O O Hf O Hf O O O O O O Hf Hf O O O Hf O O O O Hf Hf O O Sc O O O O O O O Ba Ba Sc Sc Sc Sc Sc O O", "tags": "1011000011011110101110010000111011011111000100010111010000001110010100101121121211222112121112222122121112122222112222212112111112122121111222121111111111111111111", "positions_angstrom": [[4.952, 6.024, 10.54], [8.443, 6.073, 7.821], [6.567, 5.602, 12.504], [5.369, 0.025, 12.029], [9.724, 2.888, 8.302], [2.887, 0.908, 8.007], [4.263, 3.494, 6.974], [10.034, 6.24, 5.811], [0.883, 9.175, 10.134], [7.066, 1.196, 14.649], [4.219, 4.968, 6.308], [10.085, 6.58, 10.082], [3.293, 1.894, 9.259], [2.622, 4.999, 10.103], [0.69, 4.627, 11.63], [7.697, 0.242, 5.832], [8.162, 0.432, 13.714], [8.454, 5.959, 6.188], [6.652, 1.921, 10.521], [2.109, 3.858, 11.139], [5.173, 6.392, 12.128], [3.634, 6.554, 8.169], [2.22, 6.694, 6.005], [8.371, 0.954, 12.138], [1.938, 1.7, 6.92], [7.77, 4.581, 5.597], [6.352, 8.117, 6.092], [4.83, 7.526, 5.947], [7.827, 5.379, 10.173], [5.781, 0.55, 10.561], [8.251, 3.527, 11.918], [3.028, 2.708, 6.218], [8.91, 8.848, 9.036], [9.092, 5.637, 9.198], [8.655, 2.882, 7.115], [9.147, 2.114, 9.69], [5.312, 7.999, 12.201], [3.988, 5.993, 13.111], [2.127, 2.461, 10.262], [8.176, 2.118, 11.031], [7.491, 9.409, 8.475], [9.236, 10.458, 5.388], [0.541, 7.594, 7.906], [1.908, 8.439, 11.198], [6.641, 9.567, 5.36], [3.904, 3.24, 8.567], [10.012, 4.357, 8.937], [6.582, 9.908, 9.728], [6.643, 8.289, 7.674], [3.565, 6.242, 9.741], [7.884, 5.11, 11.756], [2.891, 9.293, 12.19], [7.672, 0.173, 7.466], [0.941, 7.393, 12.108], [0.144, 10.117, 7.673], [0.609, 8.67, 5.505], [5.844, 3.1, 6.804], [0.024, 8.908, 8.754], [0.727, 7.261, 6.305], [7.322, 1.73, 5.28], [0.057, 6.117, 11.562], [7.768, 9.356, 13.825], [2.897, 7.583, 10.31], [1.306, 0.767, 5.748], [0.179, 10.134, 6.043], [4.509, 9.317, 12.691], [0.671, 2.4, 7.721], [9.167, 5.936, 12.451], [3.73, 6.478, 6.572], [7.495, 7.1, 5.546], [4.356, 0.961, 9.97], [7.357, 3.101, 6.186], [0.047, 5.522, 20.027], [1.643, 4.502, 17.911], [7.508, 7.124, 23.292], [0.846, 3.574, 19.522], [1.401, 2.509, 15.848], [8.656, 1.874, 23.72], [8.938, 5.736, 16.419], [8.982, 3.625, 21.907], [8.023, 10.363, 19.108], [10.406, 8.968, 20.013], [3.405, 5.37, 23.718], [1.008, 3.621, 21.714], [0.969, 8.873, 23.673], [3.852, 8.495, 18.262], [0.314, 0.92, 15.874], [8.657, 8.872, 23.72], [8.888, 1.687, 18.447], [6.256, 3.626, 21.708], [5.79, 3.578, 19.416], [6.493, 8.912, 15.448], [1.195, 7.347, 19.695], [7.508, 3.624, 23.294], [3.411, 8.877, 23.716], [6.215, 8.875, 23.661], [4.847, 8.876, 22.187], [6.898, 2.074, 18.371], [10.099, 8.874, 22.198], [3.41, 1.874, 23.716], [7.259, 5.014, 18.973], [3.727, 3.624, 21.899], [8.168, 7.381, 19.04], [9.578, 3.625, 18.532], [2.474, 8.952, 19.886], [3.732, 7.124, 21.907], [2.834, 10.309, 17.89], [4.847, 1.876, 22.187], [7.511, 0.123, 23.293], [0.966, 1.875, 23.675], [10.099, 1.875, 22.199], [2.261, 3.622, 23.297], [1.482, 0.2, 19.411], [2.172, 2.126, 18.995], [8.98, 7.127, 21.902], [6.211, 5.375, 23.664], [2.261, 7.124, 23.298], [6.258, 7.122, 21.706], [1.01, 7.127, 21.713], [1.214, 5.898, 14.952], [3.731, 0.127, 21.9], [2.779, 6.74, 18.71], [6.561, 3.944, 15.646], [2.266, 0.124, 23.299], [4.653, 9.494, 14.298], [6.278, 6.819, 19.567], [10.328, 1.756, 20.048], [4.788, 3.742, 17.782], [0.005, 0.146, 17.903], [0.963, 5.378, 23.665], [3.527, 4.976, 15.904], [8.653, 5.377, 23.717], [4.844, 5.374, 22.189], [2.105, 6.192, 16.747], [6.215, 1.877, 23.66], [5.33, 6.942, 17.885], [5.01, 1.81, 20.107], [9.102, 5.624, 18.278], [5.297, 8.806, 19.883], [8.984, 0.124, 21.907], [1.009, 0.123, 21.718], [6.258, 0.123, 21.707], [9.16, 8.935, 18.257], [10.095, 5.377, 22.193], [2.793, 3.567, 12.54], [6.224, 7.05, 15.288], [6.113, 2.157, 16.186], [9.038, 1.849, 16.549], [1.528, 9.994, 15.313], [3.041, 7.95, 16.461], [4.168, 1.657, 16.05], [9.692, 0.646, 14.25], [5.313, 9.631, 17.027], [8.312, 8.979, 16.485], [9.051, 3.863, 14.847], [10.097, 8.04, 14.66], [6.095, 0.209, 19.542], [3.435, 10.211, 15.873], [2.978, 2.956, 17.112], [2.724, 4.875, 14.026], [5.541, 5.494, 16.311], [0.17, 7.294, 17.876], [4.994, 5.344, 20.151]]}, "structure_after_r2SCAN": {"cell_angstrom": [10.5, 10.5, 29.0], "elements": "O O O O Si O Si O O O O O Si O O Si Si Si O Si Si O O O Si O Si O O Si O O O Si O O O O O Si Si O O Si O O O O O Si Si O O O O O O Si Si O Si O O O Si Si O O Si O O Si O O Hf Hf O O O O O O O O O Hf Hf O Hf O Hf Hf Hf Hf O O Hf O Hf O O O O O O O O Hf Hf O Hf Hf Hf O O O Hf O O O O O O Hf O Hf O O O O O O Hf Hf O O O Hf O O O O Hf Hf O O Sc O O O O O O O Ba Ba Sc Sc Sc Sc Sc O O", "tags": "1011000011011110101110010000111011011111000100010111010000001110010100101121121211222112121112222122121112122222112222212112111112122121111222121111111111111111111", "positions_angstrom": [[4.982, 5.948, 10.471], [8.443, 6.073, 7.821], [6.589, 5.542, 12.474], [5.414, 0.012, 12.007], [9.724, 2.888, 8.302], [2.887, 0.908, 8.007], [4.263, 3.494, 6.974], [10.034, 6.24, 5.811], [0.913, 9.156, 10.126], [7.37, 1.066, 14.619], [4.219, 4.968, 6.308], [10.108, 6.572, 10.068], [3.291, 1.894, 9.254], [2.591, 5.007, 10.072], [0.708, 4.591, 11.625], [7.697, 0.242, 5.832], [8.438, 0.353, 13.622], [8.454, 5.959, 6.188], [6.688, 1.927, 10.557], [2.115, 3.838, 11.092], [5.225, 6.349, 12.046], [3.634, 6.554, 8.169], [2.22, 6.694, 6.005], [8.524, 0.932, 12.069], [1.938, 1.7, 6.92], [7.77, 4.581, 5.597], [6.352, 8.117, 6.092], [4.83, 7.526, 5.947], [7.845, 5.374, 10.172], [5.801, 0.57, 10.554], [8.321, 3.512, 11.9], [3.028, 2.708, 6.218], [8.911, 8.842, 9.034], [9.099, 5.639, 9.194], [8.655, 2.882, 7.115], [9.162, 2.098, 9.658], [5.402, 7.954, 12.062], [4.019, 5.976, 13.006], [2.083, 2.451, 10.203], [8.229, 2.108, 11.014], [7.491, 9.409, 8.475], [9.236, 10.458, 5.388], [0.541, 7.594, 7.906], [1.967, 8.425, 11.182], [6.641, 9.567, 5.36], [3.904, 3.24, 8.567], [10.012, 4.357, 8.937], [6.586, 9.93, 9.711], [6.643, 8.289, 7.674], [3.579, 6.221, 9.728], [7.927, 5.089, 11.752], [2.981, 9.242, 12.185], [7.672, 0.173, 7.466], [1.009, 7.352, 12.065], [0.144, 10.117, 7.673], [0.609, 8.67, 5.505], [5.844, 3.1, 6.804], [0.024, 8.908, 8.754], [0.727, 7.261, 6.305], [7.322, 1.73, 5.28], [0.099, 6.093, 11.534], [8.041, 9.276, 13.686], [2.954, 7.583, 10.287], [1.306, 0.767, 5.748], [0.179, 10.134, 6.043], [4.621, 9.247, 12.635], [0.671, 2.4, 7.721], [9.213, 5.924, 12.433], [3.73, 6.478, 6.572], [7.495, 7.1, 5.546], [4.375, 0.999, 9.974], [7.357, 3.101, 6.186], [0.507, 5.491, 19.854], [1.999, 4.49, 17.726], [8.032, 7.085, 23.114], [1.277, 3.539, 19.349], [1.787, 2.514, 15.566], [9.179, 1.836, 23.541], [9.332, 5.729, 16.237], [9.506, 3.587, 21.728], [8.47, 10.326, 18.933], [10.87, 8.953, 19.818], [3.929, 5.332, 23.539], [1.532, 3.583, 21.536], [1.493, 8.835, 23.494], [4.284, 8.456, 18.137], [0.684, 0.918, 15.644], [9.181, 8.834, 23.542], [9.331, 1.649, 18.251], [6.78, 3.588, 21.529], [6.245, 3.544, 19.225], [6.812, 8.886, 15.334], [1.639, 7.313, 19.524], [8.032, 3.586, 23.115], [3.935, 8.839, 23.538], [6.739, 8.837, 23.483], [5.371, 8.838, 22.008], [7.342, 2.031, 18.171], [10.623, 8.836, 22.019], [3.934, 1.836, 23.537], [7.687, 4.982, 18.726], [4.251, 3.586, 21.72], [8.65, 7.332, 18.888], [9.992, 3.584, 18.385], [2.919, 8.907, 19.735], [4.255, 7.086, 21.728], [3.226, 10.259, 17.752], [5.371, 1.838, 22.008], [8.035, 0.084, 23.115], [1.49, 1.837, 23.496], [10.622, 1.837, 22.02], [2.784, 3.584, 23.118], [1.902, 0.16, 19.238], [2.585, 2.107, 18.76], [9.504, 7.089, 21.723], [6.734, 5.336, 23.486], [2.784, 7.086, 23.119], [6.781, 7.084, 21.527], [1.534, 7.088, 21.534], [1.508, 5.841, 14.866], [4.254, 0.088, 21.721], [3.215, 6.677, 18.559], [6.924, 3.918, 15.472], [2.789, 0.085, 23.12], [4.904, 9.38, 14.225], [6.75, 6.786, 19.386], [10.792, 1.704, 19.867], [5.219, 3.661, 17.596], [0.413, 0.122, 17.688], [1.487, 5.34, 23.487], [3.873, 4.939, 15.778], [9.177, 5.338, 23.538], [5.368, 5.335, 22.01], [2.466, 6.212, 16.608], [6.738, 1.838, 23.482], [5.766, 6.929, 17.729], [5.497, 1.772, 19.927], [9.548, 5.582, 18.087], [5.759, 8.756, 19.731], [9.507, 0.086, 21.729], [1.533, 0.085, 21.539], [6.782, 0.085, 21.529], [9.595, 8.908, 18.085], [10.618, 5.339, 22.014], [2.876, 3.491, 12.432], [6.576, 7.024, 15.138], [6.429, 2.151, 16.089], [9.458, 1.848, 16.36], [1.866, 9.946, 15.192], [3.46, 7.936, 16.335], [4.5, 1.628, 15.897], [9.994, 0.54, 14.083], [5.726, 9.655, 16.965], [8.641, 8.919, 16.367], [9.412, 3.842, 14.674], [10.334, 7.93, 14.581], [6.537, 0.16, 19.311], [3.752, 10.179, 15.765], [3.348, 2.974, 16.915], [2.922, 4.724, 13.974], [5.907, 5.459, 16.159], [0.622, 7.258, 17.676], [5.479, 5.303, 19.97]]}, "run_times": ["melt and quench of 2 cells with the learned potential PET-MAD, 64 runs (163 atoms): 2,089 to 5,390 s each on 4 vCPUs (AMD EPYC, Intel Xeon).", "r²SCAN relaxation, 128 runs (163 atoms): 116 to 1,160 s each on 16 vCPUs (AMD EPYC, Intel Xeon).", "HSE06 single point, 4 runs (163 atoms): 442 to 1,558 s each on 16 vCPUs (AMD EPYC, Intel Xeon)."]}